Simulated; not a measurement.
{"formula": "C6H4Au2Cl6N2S2", "space_group": "C2/c", "property": "orbital make-up of the electronic states", "method": {"name": "r²SCAN+rVV10, with Löwdin's projections of the states", "program": "our DFT code", "known_error": "In our tests on 61 crystals, our DFT code and VASP agreed within 0.05 eV on a centre and 1 point on a share nine times in ten, but another choice of orbitals often changes a share by 10 to 60% of itself, and typically moves a centre by 0.1 eV, or by 0.3 for an early metal's d and 0.7 for a metal's p."}, "notes": ["Our DFT code projects the states on free atoms' orbitals, made orthogonal by Löwdin's method, and our own script averages over energy, so counts and shares are approximate.", "A shell's centre is the mean energy of the middle 80% of its filled states, over all its element's atoms, and its marks are the means around their 10% and 90% points. Its count includes its share of the bonds, so a formally empty shell has one too.", "What a shell has below the lowest energy that is counted, as in the 2s bands of N, O and F, is left out, so its count can be short.", "Energies are from the valence-band top, and states are counted down to −12 eV. A shell may have gaps between its marks, so its centre is a mean and needn't be a level. Weight in a distant band can pull a mark far out, and the centre too.", "The shares of the highest filled and the lowest empty state are means over any states that are degenerate with them. Those within 0.3 eV can differ, since a flatter band nearby can outweigh that state.", "The rest of the states lies in shells that aren't named, such as most elements' outer s, or in no orbital, as between the atoms. Most metals' empty p shells aren't projected on, so their neighbours' counts and shares take in part of that weight.", "These states are calculated without spin–orbit coupling, which would split Au 5d."], "caution": "The crystal's structure or ground state is in some doubt; see the notes after the results.", "structure": {"cell": {"a": 9.18, "b": 16.217, "c": 10.536, "beta": 94.53}, "sites": [["Au", "4c", 0.25, 0.25, 0], ["Au", "4e", 0, 0.2428, 0.25], ["C", "8f", 0.0737, 0.0702, 0.2788], ["C", "8f", 0.1654, 0.0078, 0.3186], ["C", "8f", 0.2292, 0.3553, 0.648], ["N", "8f", 0.136, 0.1473, 0.2999], ["H", "8f", 0.1448, 0.0577, 0.8172], ["H", "8f", 0.1626, 0.3014, 0.6252], ["S", "8f", 0.1713, 0.4531, 0.62], ["Cl", "8f", 0.0314, 0.1882, 0.9336], ["Cl", "8f", 0.1501, 0.3768, 0.9508], ["Cl", "8f", 0.1661, 0.3407, 0.3154]], "relaxed_in": "r²SCAN+rVV10", "starting_structure": "a measured one from the Crystallography Open Database"}, "values": {"filled_shells": {"Au 5d": {"electrons_per_atom": 9.0, "centre_eV": -4.22, "lower_mark_eV": -6.1, "upper_mark_eV": -1.5}, "C 2p": {"electrons_per_atom": 2.7, "centre_eV": -5.25, "lower_mark_eV": -9.9, "upper_mark_eV": -0.9}, "N 2p": {"electrons_per_atom": 3.5, "centre_eV": -5.76, "lower_mark_eV": -9.8, "upper_mark_eV": -1.8}, "H 1s": {"electrons_per_atom": 0.6, "centre_eV": -6.8, "lower_mark_eV": -10.0, "upper_mark_eV": -4.7}, "S 3p": {"electrons_per_atom": 3.6, "centre_eV": -3.65, "lower_mark_eV": -7.8, "upper_mark_eV": -1.4}, "Cl 3p": {"electrons_per_atom": 5.4, "centre_eV": -1.86, "lower_mark_eV": -4.7, "upper_mark_eV": -0.7}}, "shares_within_0.3_eV_of_the_valence_band_top_percent": {"C 2p": 72, "S 3p": 14, "Cl 3p": 11, "Au 5d": 1, "N 2p": 1, "the rest": 1}, "shares_within_0.3_eV_of_the_conduction_band_bottom_percent": {"Cl 3p": 50, "Au 5d": 32, "N 2p": 7, "S 3p": 2, "C 2p": 1, "the rest": 7}, "shares_of_the_highest_filled_state_percent": {"C 2p": 65, "Cl 3p": 20, "S 3p": 12, "Au 5d": 2, "the rest": 1}, "shares_of_the_lowest_empty_state_percent": {"Cl 3p": 46, "Au 5d": 33, "N 2p": 8, "S 3p": 2, "C 2p": 1, "the rest": 9}}, "ground_state": {"method": "r²SCAN+rVV10", "program": "our DFT code", "energy_above_hull_meV_per_atom": 163, "magnetic_order": "none"}, "notes_on_the_results": {"notes": ["The remaining notes are on the crystal's structure and ground state.", "In our tests on crystals of molecules, so narrow a gap in r²SCAN+rVV10 was typically 25 to 40% narrower than HSE06's."]}, "run_times": {"this_property": ["Our DFT code, r²SCAN+rVV10 single point with density of states (44 atoms, 48 k-points, 294-point k-mesh for the density of states): 1.9 min on 16 vCPUs (AMD EPYC)."]}}